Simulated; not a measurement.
{"formula": "Ti3O5", "space_group": "Cmc2_1", "property": "refractive index and optical absorption", "method": {"name": "r²SCAN+U by independent particles, moved to HSE06's gap, without excitons, local fields, phonons or spin–orbit coupling", "program": "dft", "known_error": "We have no test on magnets, and in our tests on 54 other crystals with direct gaps over 1.2 eV, it missed the refractive index measured below the gap by 3% on average."}, "notes": ["In a magnet one shift for all transitions is crude, and those within an ion's own shell, which colour many such crystals, are missing.", "HSE06 can hold up moments and open a false gap in a compound that is really a metal, as many with one d electron or a mixed valence are.", "The onsets share the error of HSE06's gap. In our tests on seven magnetic oxides of Ti or V, HSE06's gap was 0.9 to 2.2 eV wider than the measured one.", "The remaining notes are on the crystal's structure and ground state.", "r²SCAN+U can choose the wrong magnetic order, or give one to a crystal that really has none.", "A U can give moments to a compound with one d electron that really has none, as it does the metal SrVO₃, and VO₂, whose ions really pair.", "With a U, an order of the d orbitals can distort a crystal far more than it really does."], "values": {"refractive_index_at_long_wavelengths": 2.36, "electronic_permittivity": 5.58, "refractive_index_at_589_nm": 2.46, "refractive_index_at_589_nm_by_polarisation": {"along a": 2.65, "along b": 2.48, "along c": 2.46}, "birefringence_at_long_wavelengths": 0.259, "birefringence_at_589_nm": 0.187, "abbe_number": null, "onset_of_direct_absorption_at_1_per_μm_eV": 1.57, "onset_above_band_gap_eV": 0.24, "onset_of_direct_absorption_at_10_per_μm_eV": 1.94, "direct_absorption_at_589_nm_per_μm": 29, "efficiency_of_an_ideal_solar_cell_0.5_μm_thick_by_direct_absorption_percent": 24.7}, "measured": ["Measured on Ti3O5 (C2/m): refractive index 2.19 (at 589 nm, least principal value).", "Measured on Ti3O5 (C2/m): refractive index 2.32 (at 589 nm, greatest principal value)."], "structure": {"cell": {"a": 3.784, "b": 9.983, "c": 10.021}, "sites": [["Ti", "4a", 0, 0.1309, 0], ["Ti", "4a", 0, 0.1354, 0.376], ["Ti", "4a", 0, 0.1947, 0.6881], ["O", "4a", 0, 0.0427, 0.5575], ["O", "4a", 0, 0.0556, 0.8215], ["O", "4a", 0, 0.2268, 0.1785], ["O", "4a", 0, 0.3122, 0.8702], ["O", "4a", 0, 0.3171, 0.5057]], "relaxed_in": "r²SCAN+U (U = 1.4 eV on Ti)", "starting_structure": "a calculated one from the Materials Project"}, "ground_state": {"method": "r²SCAN+U", "program": "dft", "energy_above_hull_meV_per_atom": 0, "magnetic_order": "antiferromagnetic"}, "notes_on_the_results": {"notes": ["Every transition is moved up by 0.74 eV, which makes the least direct gap 1.57 eV, as in HSE06. The band gap in HSE06 is 1.33 eV, and without phonons nothing is absorbed between the two.", "The transition across r²SCAN+U's least direct gap is forbidden or nearly so: its Kane energy 2|p|²/m is under 0.01 eV. No transition at that point up to 3.0 eV higher has a mean Kane energy of 1 eV.", "The polarisations' onsets lie close together: their spread, from where one reaches 1 per μm to where all do, is 0.07 eV.", "Up to 9 eV, the mean ε₂, smoothed, has peaks of 5.4 at 2.1 eV and 0.95 at 3.8 eV.", "Light of 589 nm lies above the direct gap, so the index there is the real part of a complex one, which we haven't tested and which can change fast with the wavelength. The mean index doesn't rise from 656 nm to 486, where it is 2.91 and 2.15, so it has no Abbe number.", "Sunlight (AM1.5G) offers 35.3 mA/cm² above the band gap of 1.33 eV, of which a film 500 nm thick on a mirror, with no reflection at its front, absorbs 26.2. With only the radiative loss of a perfect absorber with that gap, a film's efficiency would be 24.7%.", "The remaining notes are on the crystal's structure and ground state.", "The crystal's relaxation began in space group Cmcm with 16 atoms in the primitive cell, and didn't keep that symmetry."]}, "run_times": {"this_property": ["HSE06 single point with band energies (32 atoms, 24 k-points, bands at 1 k-point, spin-polarised): 16 min on 16 vCPUs (Intel Xeon).", "r²SCAN+U single point with independent-particle optics, 2 runs (32 atoms, 96 k-points, spin-polarised): 95 s (1 k-point for the optics, 100 empty bands) and 28 min (146 empty bands) on 16 vCPUs (AMD EPYC).", "Together these used 12 vCPU-hours."]}}